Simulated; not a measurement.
{"formula": "NaRa3RuO6", "space_group": "R-3c", "property": "refractive index and optical absorption", "method": {"name": "r²SCAN by independent particles, moved to HSE06's gap, without excitons, local fields, phonons or spin–orbit coupling", "program": "dft", "known_error": "We have no test on magnets, and in our tests on 54 other crystals with direct gaps over 1.2 eV, it missed the refractive index measured below the gap by 3% on average."}, "notes": ["In a magnet one shift for all transitions is crude, and those within an ion's own shell, which colour many such crystals, are missing.", "Spin–orbit coupling, which is left out, may change the gap and this spectrum.", "The onsets share the error of HSE06's gap. In our one test on a magnet of a 4d or 5d metal HSE06's gap was about 2 eV wider than the measured one, and in 44 magnetic insulators of 3d metals it missed by 0.7 eV on average.", "Coordinates of k are in the reciprocal axes of the conventional cell.", "The remaining notes are on the crystal's structure and ground state.", "Nearly all the compounds of Ra from which the hull is built are copies of like elements' compounds, so a missing competing phase is likelier than usual.", "The magnetic orders were compared without spin–orbit coupling, which is strong on Ru, and can change which is lowest.", "r²SCAN can choose the wrong magnetic order, or give one to a crystal that really has none."], "caution": "The crystal's structure or ground state is in some doubt; see the notes after the results.", "values": {"refractive_index_at_long_wavelengths": 2.14, "electronic_permittivity": 4.58, "refractive_index_at_589_nm": 2.25, "birefringence_at_long_wavelengths": 0.001, "birefringence_at_589_nm": 0.001, "abbe_number": 9.9, "onset_of_direct_absorption_at_1_per_μm_eV": 2.89, "onset_above_band_gap_eV": 0.0, "onset_of_direct_absorption_at_10_per_μm_eV": 2.96, "direct_absorption_at_589_nm_per_μm": 0, "efficiency_of_an_ideal_solar_cell_0.5_μm_thick_by_direct_absorption_percent": 4.5}, "structure": {"cell": {"a": 10.407, "c": 12.053}, "sites": [["Na", "6a", 0, 0, 0.25], ["Ra", "18e", 0.3556, 0, 0.25], ["Ru", "6b", 0, 0, 0], ["O", "36f", 0.015, 0.1615, 0.4025]], "relaxed_in": "r²SCAN", "starting_structure": "a guess, made by putting other elements into another crystal's structure, with its cell estimated from like compounds, by learned potentials and a fit to DFT's volumes"}, "ground_state": {"method": "r²SCAN", "program": "dft", "energy_above_hull_meV_per_atom": 0, "magnetic_order": "antiferromagnetic"}, "notes_on_the_results": {"notes": ["Every transition is moved up by 1.25 eV, which makes the least direct gap 2.89 eV, as in HSE06. That is also its band gap.", "The transition across r²SCAN's least direct gap, at the zone-boundary point k = (0.5, 0, 0.5), is weak: its Kane energy 2|p|²/m is 0.06 eV, as a mean over polarisations (0.09 across c and 0.00 along c). No transition at that point up to 3.0 eV higher has a mean Kane energy of 1 eV. But absorption is strong just above that gap, so the transition across the least direct gap doesn't describe the edge.", "The polarisations' onsets lie close together: their spread, from where one reaches 1 per μm to where all do, is 0.03 eV.", "Up to 10 eV, the mean ε₂, smoothed by 0.1 eV, has 5 peaks, of which the lowest in energy and the most prominent are 2.2 at 3.1 eV, 5.1 at 4.5 eV, 4.0 at 6.5 eV and 5.5 at 7.7 eV.", "Sunlight (AM1.5G) offers 2.5 mA/cm² above the band gap of 2.89 eV, of which a film 500 nm thick on a mirror, with no reflection at its front, absorbs 1.9. With only the radiative loss of a perfect absorber with that gap, a film's efficiency would be 4.5%.", "The remaining notes are on the crystal's structure and ground state.", "Without a U, the gap in r²SCAN of a compound with moments on an open d shell can be several times too narrow."]}, "run_times": {"this_property": ["HSE06 single point with band energies (22 atoms, 3×3×3 k-mesh, bands at 1 k-point, spin-polarised): 34 s on 32 vCPUs (AMD EPYC).", "r²SCAN single point with independent-particle optics, 2 runs (22 atoms, 108 k-points, spin-polarised): 53 s (1 k-point for the optics, 74 empty bands) and 54 min (116 empty bands, k·p interpolation between the k-points) on 16 vCPUs (Intel Xeon).", "Together these used 15 vCPU-hours."]}}